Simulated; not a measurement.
{"formula": "PtSi", "space_group": "P6_3/mmc", "property": "optical response and colour of a metal", "method": {"name": "r²SCAN", "program": "dft", "known_error": "In our tests on 21 metals, its reflectance near 633 nm missed the measured one by 4 percentage points in the median, but by 19 to 28 in copper, TiN and AuAl₂, and in an earlier test by 38 in VN."}, "notes": ["The spectrum is that of independent particles, without local fields or spin–orbit coupling. The free electrons' damping isn't calculated, but taken as 0.1 eV. The transitions between bands are smeared by 0.1 eV, and their lifetimes, which would smooth peaks and dips, are left out.", "A reflectance is a flat surface's at normal incidence, and the colour is that of its mirror reflection in daylight. They and ε are means over polarisations. The film is free-standing and has that mean ε, and the sunlight is AM1.5G. The sphere is far smaller than the wavelength, and a value for a range is a mean over photon energy. The dip is the lowest clear local minimum from 390 to 750 nm, and its place is only rough.", "The lowest plasmon is taken as the first energy at which ε₁ rises through zero with an ε₂ under 2, or under 5 if that zero is sharp. The strongest peak of energy loss can lie far higher. Over 8 eV ε₁ often grazes zero, so the plasmon can be many eV wide, and another zero could have counted. Its energy hasn't been tested against measurement."], "structure": {"cell": {"a": 3.716, "c": 5.292}, "sites": [["Pt", "2a", 0, 0, 0], ["Si", "2c", "1/3", "2/3", 0.25]], "relaxed_in": "r²SCAN", "starting_structure": "a calculated one from the Alexandria database"}, "values": {"unscreened_plasma_energy_of_free_electrons_eV": 7.57, "least_unscreened_plasma_energy_over_polarisations_eV": 6.51, "polarisation_of_plasmon_and_onset": "across c", "lowest_plasmon_eV": 19.02, "interband_onset_eV": null, "reflectance_percent": {"450 nm": 51, "550 nm": 50, "633 nm": 46, "650 nm": 48}, "permittivity_at_633_nm": {"ε1": -4.5, "ε2": 15}, "dip_in_reflectance": {"wavelength_nm": 630, "reflectance_percent": 46}, "interband_ε2": {"0.5 eV": 11, "0.75 eV": 12, "1 eV": 12, "1.25 eV": 12, "1.5 eV": 12, "2 eV": 15, "3 eV": 8.5, "5 eV": 6.7}, "plasmonic_quality_−ε1/ε2_at_633_nm": 0.29, "colour_CIELAB": {"L*": 76, "a*": -2, "b*": -1, "C*": 2}, "sunlight_absorbed_by_an_opaque_piece_percent": 33, "daylight_through_a_10_nm_film_percent": 32, "width_of_hyperbolic_range_eV": 0.0, "absorption_of_a_small_sphere_in_water_um2_per_um3": {"400 to 700 nm": 18, "700 to 1350 nm": 8.4}, "mean_interband_ε2_from_800_to_2500_nm": 12}, "measured": ["Measured on PtSi (Pnma): plasma energy 3.69 eV (film, IR ellipsometry)."], "ground_state": {"method": "r²SCAN", "program": "dft", "energy_above_hull_meV_per_atom": 97, "magnetic_order": "none"}, "notes_on_the_results": {"notes": ["The free electrons' plasma energy is 7.57 eV (8.0 across c and 6.5 along c). The plasmon is given for light polarised across c, where the crystal conducts best. That polarisation's ε₁ first rises through zero at 4.55 eV, but with an ε₂ of 5.2 that is too damped to count as a plasmon. The lowest zero that is sharp, or has little loss, is the plasmon at 19.02 eV. By axis, the lowest plasmons are: none under 8 eV (a zero at 4.55 eV is too damped) across c and 1.92 eV along c.", "Up to 8 eV, the mean ε₂ of the transitions between bands has local peaks of 15 at 2.0 eV and 11 at 6.1 eV. For light polarised across c, the ε₂ of the transitions between bands is already over 1 at 0.3 eV, the lowest energy that is looked at, so no onset is given. A clear window, in which it stays under 1 just above the plasmon, is looked for only where the plasmon lies under 5 eV.", "At 633 nm, by axis, ε is −7.1 + 22i across c and 0.68 + 2.0i along c. Depending on the polarisation, it reflects 62% across c and 14% along c, a contrast of 49 points by the unrounded values.", "Between 0.5 and 5 eV, a small sphere of it in water absorbs with its most prominent peak at 1.75 eV, where its cross-section for each volume is 39 μm² per μm³ and ε is −3.5 + 1.9i for the polarisation that absorbs most. The sphere's plasmon needs ε₁ near −3.5 and a small ε₂.", "From 1.93 eV to 4.54 eV, ε₁ is negative for one polarisation and positive for another, and that is the widest of several such stretches. But to count as hyperbolic it has to be larger in size than ε₂ in both, and no such range is 0.05 eV wide. Within that stretch it comes nearest at 2.48 eV, where ε is −9.2 + 13i across c and 7.0 + 3.8i along c.", "The remaining notes are on the crystal's structure and ground state.", "The crystal lies 97 meV per atom above another structure of this formula, a measured one (COD 2106969) in space group Pnma."]}, "run_times": {"this_property": ["r²SCAN single point with independent-particle optics (4 atoms, 1,152 k-points, 30 empty bands, k·p interpolation between the k-points): 2.7 min on 4 vCPUs (AMD EPYC)."]}}